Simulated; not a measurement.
{"material": "amorphous SiO₂/largely crystalline HfO₂ with an oxide layer of 50% Ba and 50% Mg, at 10.9×10¹⁴ cations/cm²", "family": "thinner and thicker dipole layers between amorphous silica and largely crystalline hafnia", "design": {"dopant": "Ba", "codopant": "Mg", "share": 50, "cations": 12}, "added_cations_1e14_per_cm2": {"Ba": 5.44, "Mg": 5.44}, "method": "Learned potentials made this structure. NEP89 quenched the two films, and PET-MAD relaxed them, and then, with every mass set to 25 u, melted the middle of the stack at 5000 K, held it at 3200 K for 4.5 ps, cooled it to 1400 K in 9 ps and then to 100 K, and relaxed it. r²SCAN at 500 eV (PAW, Γ point, dipole correction) then relaxed it for up to 12 steps, towards 0.12 eV/Å. Atoms tagged 0 stayed where the potentials put them, and those tagged 2 moved as one body. The undoped stacks' and crystalline oxides' values were calculated beforehand in the DFT code, with the same PAW files. A threshold shift is the vacuum step of a blank, which is the same stack with a layer of HfO₂, less this stack's. The blank's layer has as many cations as this one. What HSE06 adds to the blank is taken from a blank with eight. No cell was tested for whether bonds still join the silica to the hafnia.", "check_against_measurements": "At this dose the method failed its check. With La, Al and Y, mean shifts from the blank were 0.37 V off, where predicting no shift gives 0.29, though the three came out in the measured order. From the stack with no layer, which wasn't the check's zero, they were 0.20 V off. The measured values were interpolated or scaled from other doses, and the other elements and quantities are unchecked at this one. No measured shift was compared for Ba. Measured with Mg alone, in other stacks: −0.2 V (Ritzenthaler et al., ICICDT 2015) and −0.5 V (Sato et al., VLSI Symposium 2008), both at unknown doses.", "limits": "There is no silicon channel, gate metal or fixed charge, and the layer was put at the interface by hand. The potentials have no explicit long-range electrostatics. PET-MAD's energies favour large dipoles more than r²SCAN's do, so it probably exaggerates differences between layers. The slab's free faces can set its gap. The melt's height is fixed by an assumed volume for each oxide, which the added thickness mostly repeats.", "note": "This is one small glass. Its step scatters from glass to glass by 0.6 to 1.2 V, depending on the layer, so only the mean of many is a prediction. A state's shares are as the DFT code divides it among the atoms, and another division would give other shares.", "zero_of_the_shifts": "The blank only adds HfO₂ to HfO₂, which should shift nothing, yet its vacuum step lies 0.41 ± 0.05 V from that of the stack with no layer, for an unknown cause. So the zero of these shifts is unsure by about that much, and those from the blank were mostly more negative than the measured ones.", "threshold_shift_of_all_cells_V": {"mean": -1.386, "standard_error": 0.094, "cells": 127, "mean_from_the_stack_with_no_layer": -0.976}, "r2SCAN": {"vacuum_step_hafnia_less_silica_eV": 2.163, "slab_gap_eV": 2.206, "highest_filled_state_shares": {"O": 0.95, "Si": 0.0, "Hf": 0.05, "Mg": 0.0, "Ba": 0.0}, "lowest_empty_state_shares": {"O": 0.68, "Si": 0.3, "Hf": 0.0, "Mg": 0.0, "Ba": 0.02}, "threshold_shift_V": -3.956, "largest_force_left_eV_per_angstrom": 0.055, "dopants": {"Ba": {"effective_coordination_number": 5.19, "oxygen_bond_angstrom": 2.664, "share_of_its_oxygens_on_Si": 0.55, "share_of_its_oxygens_on_Hf": 0.48}, "Mg": {"effective_coordination_number": 3.97, "oxygen_bond_angstrom": 1.986, "share_of_its_oxygens_on_Si": 0.32, "share_of_its_oxygens_on_Hf": 0.58}}, "Si_O_Si_bridges": 42, "oxygens_on_one_Si": 12, "O_O_bonds": 0}, "structure_from_the_learned_potentials": {"cell_angstrom": [10.5, 10.5, 30.0], "elements": "O O O O O O Si Si Si O O O Si O Si Si Si Si O O O O O Si O O O Si O O Si O O O Si O O O Si O O Si O O O O O Si Si O Si O O O O O Si O O Si O Si O Si Si Si O O Si O O O O Hf Hf O Hf Hf O O Hf O O O Hf O O O O O O O Hf O Hf O O O O O Hf Hf O O O Hf Hf Hf O Hf O Hf O O O Hf O Hf O O O O O Hf O O O O O Hf O O Hf O Hf O O O Hf O O Hf Hf O O Mg Mg Ba Ba O O O Mg O Ba Ba O O O Mg O Mg Ba O O O Ba Mg", "tags": "110011000000110100011000011101011011011011000001000010111000010101010111122221121222212121222121212221222112111121121212212111122212111111112212111111111111111111111111", "positions_angstrom": [[6.69, 3.722, 13.309], [0.117, 1.961, 11.005], [2.245, 6.961, 5.957], [9.739, 0.756, 5.17], [1.737, 8.859, 12.185], [7.058, 1.302, 10.834], [4.377, 3.445, 6.738], [8.325, 4.834, 6.518], [2.793, 5.748, 6.885], [3.972, 4.904, 6.106], [1.731, 2.239, 8.808], [9.006, 8.667, 5.498], [4.034, 1.139, 11.402], [4.701, 10.211, 10.927], [6.05, 4.673, 8.746], [10.345, 1.452, 12.576], [5.438, 9.182, 6.574], [8.047, 7.608, 6.295], [8.058, 1.578, 6.941], [2.144, 3.627, 10.948], [4.269, 8.039, 10.175], [2.16, 9.079, 7.707], [0.265, 2.458, 6.747], [9.608, 6.411, 8.529], [4.755, 3.789, 8.298], [6.856, 3.603, 9.646], [9.918, 10.296, 12.164], [0.318, 9.018, 11.518], [3.973, 8.956, 5.899], [8.623, 4.296, 14.97], [6.451, 1.424, 6.818], [9.075, 2.365, 13.058], [3.175, 5.962, 10.847], [10.213, 9.863, 7.377], [9.968, 6.016, 11.673], [2.486, 0.991, 10.947], [1.187, 9.284, 5.3], [5.572, 5.983, 9.505], [2.466, 4.899, 11.89], [9.506, 5.06, 7.631], [9.596, 5.913, 10.061], [8.728, 7.639, 16.088], [5.422, 9.258, 8.217], [1.712, 4.614, 7.357], [3.032, 2.526, 6.624], [6.487, 8.022, 6.168], [5.645, 2.652, 6.106], [4.043, 6.529, 9.647], [9.346, 2.083, 6.08], [3.34, 6.514, 8.197], [2.411, 8.58, 6.171], [6.914, 4.845, 7.365], [4.202, 1.405, 12.963], [8.411, 7.38, 7.904], [0.407, 9.387, 9.874], [8.908, 5.074, 12.467], [1.609, 2.237, 10.418], [0.404, 7.352, 8.3], [8.251, 6.157, 5.581], [1.647, 2.975, 7.379], [6.047, 0.08, 6.015], [5.455, 9.156, 9.846], [5.942, 1.275, 8.351], [8.296, 3.812, 13.453], [10.173, 9.781, 5.756], [6.149, 2.136, 9.86], [8.738, 3.546, 5.597], [6.914, 8.926, 10.36], [0.667, 8.96, 8.321], [4.672, 2.317, 10.494], [9.91, 7.684, 11.837], [3.451, 4.56, 13.077], [4.142, 5.204, 18.448], [1.986, 4.451, 23.298], [8.984, 4.445, 23.304], [0.235, 0.31, 23.006], [0.24, 7.035, 24.399], [5.672, 0.561, 19.679], [5.402, 1.971, 21.048], [7.238, 5.56, 23.019], [9.164, 9.324, 18.963], [7.238, 0.311, 23.013], [5.489, 5.891, 24.83], [0.219, 3.031, 22.815], [3.736, 1.782, 24.399], [5.546, 7.046, 19.715], [1.985, 0.642, 24.816], [4.803, 8.325, 13.495], [5.483, 3.079, 24.783], [1.852, 9.536, 21.278], [1.995, 8.335, 24.762], [3.754, 8.284, 22.81], [0.231, 1.783, 24.398], [8.502, 7.507, 19.813], [3.745, 7.037, 24.398], [0.454, 6.026, 20.009], [8.99, 8.332, 24.776], [3.999, 2.61, 15.529], [1.991, 5.895, 24.822], [1.978, 3.081, 24.765], [5.49, 9.696, 23.294], [0.861, 7.872, 20.705], [8.986, 0.637, 24.824], [3.739, 0.311, 23.004], [5.495, 8.333, 24.774], [7.02, 3.318, 20.548], [7.078, 0.265, 16.854], [5.489, 4.446, 23.307], [6.014, 4.445, 16.619], [4.005, 5.711, 20.374], [2.622, 4.336, 20.98], [5.822, 6.266, 17.848], [5.481, 0.636, 24.822], [6.397, 2.458, 18.796], [2.785, 7.316, 20.325], [7.234, 1.783, 24.406], [1.556, 1.704, 20.655], [8.986, 9.696, 23.297], [9.689, 4.547, 17.89], [8.993, 5.889, 24.828], [3.744, 3.032, 22.818], [10.111, 0.581, 18.924], [3.742, 5.559, 23.014], [4.835, 2.838, 17.358], [5.203, 0.763, 17.518], [5.492, 4.606, 21.214], [6.215, 10.093, 15.298], [8.977, 3.08, 24.782], [7.232, 3.03, 22.821], [1.988, 9.7, 23.29], [9.351, 9.706, 21.068], [0.236, 5.557, 23.013], [3.329, 2.441, 20.724], [3.407, 2.664, 18.696], [10.188, 1.102, 20.861], [8.696, 4.546, 21.166], [8.482, 1.967, 20.675], [3.766, 0.194, 19.797], [8.042, 3.974, 16.877], [7.875, 2.023, 16.496], [0.234, 8.282, 22.813], [7.242, 7.036, 24.405], [9.073, 5.58, 19.562], [7.244, 8.281, 22.816], [4.958, 7.428, 16.529], [3.719, 9.021, 20.861], [3.621, 8.54, 12.062], [2.091, 0.296, 18.077], [8.577, 0.152, 9.456], [2.806, 10.043, 15.497], [7.732, 6.564, 16.852], [8.252, 7.934, 14.573], [2.904, 1.233, 14.52], [8.666, 9.167, 16.877], [6.164, 6.307, 14.336], [0.666, 9.098, 14.719], [10.29, 7.218, 16.203], [7.26, 4.819, 18.911], [0.537, 8.526, 18.866], [6.861, 8.027, 20.823], [1.025, 1.328, 13.63], [4.795, 3.204, 13.745], [1.467, 5.845, 17.639], [0.977, 5.588, 12.133], [5.639, 9.533, 21.155], [7.208, 9.993, 18.824], [7.001, 9.864, 12.993], [4.533, 9.033, 15.37]]}, "structure_after_r2SCAN": {"cell_angstrom": [10.5, 10.5, 30.0], "elements": "O O O O O O Si Si Si O O O Si O Si Si Si Si O O O O O Si O O O Si O O Si O O O Si O O O Si O O Si O O O O O Si Si O Si O O O O O Si O O Si O Si O Si Si Si O O Si O O O O Hf Hf O Hf Hf O O Hf O O O Hf O O O O O O O Hf O Hf O O O O O Hf Hf O O O Hf Hf Hf O Hf O Hf O O O Hf O Hf O O O O O Hf O O O O O Hf O O Hf O Hf O O O Hf O O Hf Hf O O Mg Mg Ba Ba O O O Mg O Ba Ba O O O Mg O Mg Ba O O O Ba Mg", "tags": "110011000000110100011000011101011011011011000001000010111000010101010111122221121222212121222121212221222112111121121212212111122212111111112212111111111111111111111111", "positions_angstrom": [[6.558, 3.731, 13.074], [-0.001, 1.919, 10.864], [2.245, 6.961, 5.957], [9.739, 0.756, 5.17], [1.601, 8.902, 12.206], [7.077, 1.262, 10.774], [4.377, 3.445, 6.738], [8.325, 4.834, 6.518], [2.793, 5.748, 6.885], [3.972, 4.904, 6.106], [1.731, 2.239, 8.808], [9.006, 8.667, 5.498], [3.989, 1.167, 11.328], [4.627, 10.237, 10.824], [6.05, 4.673, 8.746], [10.194, 1.493, 12.456], [5.438, 9.182, 6.574], [8.047, 7.608, 6.295], [8.058, 1.578, 6.941], [2.0, 3.594, 11.014], [4.14, 8.029, 10.146], [2.16, 9.079, 7.707], [0.265, 2.458, 6.747], [9.608, 6.411, 8.529], [4.755, 3.789, 8.298], [6.862, 3.604, 9.631], [9.784, 10.327, 12.095], [0.205, 9.051, 11.514], [3.973, 8.956, 5.899], [8.394, 4.343, 14.854], [6.451, 1.424, 6.818], [8.945, 2.412, 12.927], [3.086, 5.867, 10.758], [10.213, 9.863, 7.377], [9.876, 6.051, 11.658], [2.441, 0.99, 10.892], [1.187, 9.284, 5.3], [5.546, 5.981, 9.502], [2.352, 4.911, 11.88], [9.506, 5.06, 7.631], [9.562, 5.904, 10.035], [8.529, 7.791, 15.868], [5.422, 9.258, 8.217], [1.712, 4.614, 7.357], [3.032, 2.526, 6.624], [6.487, 8.022, 6.168], [5.645, 2.652, 6.106], [4.005, 6.496, 9.657], [9.346, 2.083, 6.08], [3.34, 6.514, 8.197], [2.411, 8.58, 6.171], [6.914, 4.845, 7.365], [4.149, 1.441, 12.878], [8.411, 7.38, 7.904], [0.375, 9.398, 9.855], [8.804, 5.108, 12.392], [1.52, 2.219, 10.409], [0.404, 7.352, 8.3], [8.251, 6.157, 5.581], [1.647, 2.975, 7.379], [6.047, 0.08, 6.015], [5.352, 9.112, 9.852], [5.942, 1.275, 8.351], [8.143, 3.839, 13.352], [10.173, 9.781, 5.756], [6.164, 2.138, 9.852], [8.738, 3.546, 5.597], [6.781, 8.784, 10.388], [0.667, 8.96, 8.321], [4.671, 2.331, 10.439], [9.793, 7.717, 11.746], [3.354, 4.636, 13.058], [3.993, 5.247, 18.166], [1.733, 4.68, 22.934], [8.73, 4.674, 22.94], [-0.019, 0.538, 22.643], [-0.014, 7.263, 24.036], [5.457, 0.733, 19.396], [5.191, 2.29, 20.555], [6.984, 5.789, 22.656], [8.958, 9.542, 18.672], [6.984, 0.54, 22.649], [5.235, 6.12, 24.467], [-0.035, 3.26, 22.452], [3.482, 2.01, 24.035], [5.29, 7.267, 19.361], [1.731, 0.87, 24.452], [4.73, 8.372, 13.3], [5.23, 3.308, 24.42], [1.593, 9.748, 20.893], [1.741, 8.563, 24.399], [3.5, 8.512, 22.447], [-0.023, 2.011, 24.034], [8.33, 7.718, 19.524], [3.491, 7.265, 24.035], [0.252, 6.227, 19.548], [8.737, 8.56, 24.412], [3.772, 2.719, 15.336], [1.737, 6.123, 24.458], [1.724, 3.31, 24.402], [5.236, 9.925, 22.931], [0.629, 8.057, 20.357], [8.733, 0.865, 24.46], [3.486, 0.54, 22.641], [5.241, 8.562, 24.41], [6.822, 3.578, 20.191], [6.826, 0.393, 16.621], [5.236, 4.674, 22.943], [5.828, 4.553, 16.272], [3.768, 5.907, 20.065], [2.376, 4.547, 20.593], [5.61, 6.406, 17.564], [5.228, 0.865, 24.458], [6.428, 2.685, 18.27], [2.548, 7.504, 19.999], [6.98, 2.011, 24.042], [1.285, 1.944, 20.301], [8.732, 9.924, 22.933], [9.42, 4.538, 17.645], [8.739, 6.118, 24.464], [3.49, 3.261, 22.454], [9.838, 0.833, 18.599], [3.488, 5.787, 22.65], [4.581, 3.055, 17.127], [4.958, 0.979, 17.315], [5.278, 4.855, 20.87], [5.926, 10.136, 15.138], [8.724, 3.308, 24.418], [6.978, 3.258, 22.457], [1.734, 9.929, 22.927], [9.084, 9.952, 20.73], [-0.018, 5.786, 22.65], [3.069, 2.631, 20.392], [3.075, 2.858, 18.356], [9.929, 1.343, 20.547], [8.48, 4.79, 20.803], [8.216, 2.184, 20.355], [3.531, 0.482, 19.568], [7.747, 3.853, 16.768], [7.764, 1.982, 16.032], [-0.02, 8.511, 22.45], [6.988, 7.265, 24.042], [8.864, 5.793, 19.195], [6.99, 8.509, 22.452], [4.657, 7.426, 16.198], [3.46, 9.216, 20.518], [3.455, 8.623, 12.012], [1.817, 0.523, 17.861], [8.412, -0.114, 9.421], [2.636, 10.112, 15.295], [7.47, 6.837, 16.648], [8.113, 8.03, 14.32], [2.774, 1.296, 14.365], [8.507, 9.363, 16.56], [6.07, 6.349, 14.141], [0.421, 9.31, 14.77], [10.065, 7.296, 16.02], [7.013, 5.051, 18.602], [0.324, 8.788, 18.544], [6.641, 8.231, 20.468], [0.918, 1.432, 13.456], [4.712, 3.273, 13.664], [1.257, 5.674, 17.301], [0.894, 5.65, 12.101], [5.385, 9.727, 20.797], [6.962, 10.107, 18.539], [6.896, 9.916, 12.959], [4.302, 9.048, 15.157]]}, "run_times": ["melt and quench of 2 cells with the learned potential PET-MAD, 64 runs (168 atoms): 2,081 to 5,093 s each on 4 vCPUs (AMD EPYC, Intel Xeon).", "r²SCAN relaxation, 127 runs (168 atoms): 87 to 958 s each on 16 vCPUs (AMD EPYC, Intel Xeon).", "HSE06 single point, 4 runs (168 atoms): 447 to 773 s each on 16 vCPUs (AMD EPYC, Intel Xeon)."]}